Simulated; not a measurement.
{"formula": "Au3TaTe4", "space_group": "P-43m", "property": "band gap", "method": {"name": "HSE06, without phonons or spin–orbit coupling, but for the values that name the coupling", "program": "dft", "known_error": "In our tests on 150 semiconductors to which it gave 1 to 4 eV, HSE06 missed the measured gap by 0.3 eV on average, and was up to about 1 eV too narrow in ionic ones."}, "notes": ["HSE06's band edges were sought on its k-mesh, at points where the ground state's bands lie at or near their edges, and where its own levels pointed to a narrower gap. So a place that symmetry doesn't fix is usually taken from those bands, and is only rough.", "The change that spin–orbit coupling makes to the gap is from HSE06 made self-consistent with it.", "In our tests on 16 gaps under 4 eV, HSE06 with the coupling was 0.2 eV narrower than measured on average, and it can be 1 eV narrower in an ionic crystal.", "Coordinates of k are in the reciprocal axes of the conventional cell."], "values": {"band_gap_eV": 1.75, "gap_type": "indirect", "valence_top_at": "R", "conduction_bottom_at": "near k = (0.25, 0, 0)", "least_direct_gap_eV": 1.96, "least_direct_gap_at": "near k = (0.5, 0.5, 0.33)", "band_gap_with_spin_orbit_eV": 1.65, "least_direct_gap_with_spin_orbit_eV": 1.91}, "structure": {"cell": {"a": 6.212}, "sites": [["Au", "3c", 0, 0.5, 0.5], ["Ta", "1b", 0.5, 0.5, 0.5], ["Te", "4e", 0.2468, 0.2468, 0.2468]], "relaxed_in": "r²SCAN+rVV10", "starting_structure": "a calculated one from the Alexandria database"}, "ground_state": {"method": "r²SCAN+rVV10", "program": "dft", "energy_above_hull_meV_per_atom": 8, "band_gap_eV": 1.36, "band_gap_with_spin_orbit_eV": 1.27, "magnetic_order": "none"}, "run_times": {"this_property": ["HSE06 single point with band energies, 2 runs (8 atoms): 24 s (3×3×3 k-mesh, bands at 4 k-points) and 29 s (54 k-points, bands at 6 k-points) on 16 vCPUs (AMD EPYC).", "HSE06+SOC single point with band energies (8 atoms, 3×3×3 k-mesh, bands at 4 k-points): 2.7 min on 16 vCPUs (AMD EPYC).", "Together these used 57 vCPU-minutes."]}}